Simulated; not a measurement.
{"formula": "AgSbP2S6", "space_group": "P-1", "property": "electric field gradients and quadrupole couplings", "method": {"name": "r²SCAN+rVV10", "program": "dft", "known_error": "In our tests on 74 crystals, 83 quadrupole couplings of various elements lay typically 10% from the measured ones, and within 25% four times in five, though small ones can be far off."}, "notes": ["The gradients are for atoms at rest. Vzz is the tensor's principal value of largest size. A coupling is the size of eQVzz/h, for the isotope's tabulated quadrupole moment Q (Stone, IAEA, INDC(NDS)-0833, 2021). A site's number counts its element's sites in the structure's order.", "Spin–orbit coupling is left out, which can move the gradients at and beside Sb. In our tests it moved some heavy elements' by next to nothing, and Bi's in Bi₂Se₃ by over half.", "The remaining notes are on the crystal's structure and ground state.", "r²SCAN+rVV10 puts Cu's and Ag's filled d levels too high, so such a compound's gap is typically 0.6 to 1.1 eV too narrow, and can close."], "caution": "Some of these results are doubtful; see the notes after them.", "structure": {"cell": {"a": 6.353, "b": 7.313, "c": 9.625, "alpha": 93.44, "beta": 90.62, "gamma": 95.38}, "sites": [["Ag", "2i", 0.0497, 0.4973, 0.3201], ["Sb", "2i", 0.4748, 0.1577, 0.2186], ["P", "2i", 0.0539, 0.894, 0.9242], ["P", "2i", 0.4506, 0.3808, 0.5639], ["S", "2i", 0.123, 0.0082, 0.7468], ["S", "2i", 0.1875, 0.3162, 0.0815], ["S", "2i", 0.2102, 0.2375, 0.4538], ["S", "2i", 0.3107, 0.8006, 0.019], ["S", "2i", 0.3073, 0.765, 0.403], ["S", "2i", 0.3363, 0.5091, 0.7459]], "relaxed_in": "r²SCAN+rVV10", "starting_structure": "a guess, made by putting other elements into another crystal's structure, and relaxing or resizing it with learned potentials"}, "values": {"sites": {"Ag": {"Vzz_1e21_V_per_m2": -6.88, "asymmetry": 0.89}, "Sb": {"Vzz_1e21_V_per_m2": -8.79, "asymmetry": 0.24, "Vzz_axis": "at 44° to its shortest bond (to S)", "isotope": "121Sb", "quadrupole_coupling_size_MHz": 115, "highest_NQR_line_MHz": 34.2}, "P1": {"Vzz_1e21_V_per_m2": -2.13, "asymmetry": 0.76}, "P2": {"Vzz_1e21_V_per_m2": 2.91, "asymmetry": 0.4}, "S1": {"Vzz_1e21_V_per_m2": 16.5, "asymmetry": 0.49, "isotope": "33S", "quadrupole_coupling_size_MHz": 27.6, "highest_NQR_line_MHz": 14.4}, "S2": {"Vzz_1e21_V_per_m2": 14.4, "asymmetry": 0.96, "isotope": "33S", "quadrupole_coupling_size_MHz": 24.2, "highest_NQR_line_MHz": 13.8}, "S3": {"Vzz_1e21_V_per_m2": 16.1, "asymmetry": 0.41, "isotope": "33S", "quadrupole_coupling_size_MHz": 27.1, "highest_NQR_line_MHz": 13.9}, "S4": {"Vzz_1e21_V_per_m2": 14.7, "asymmetry": 0.77, "isotope": "33S", "quadrupole_coupling_size_MHz": 24.6, "highest_NQR_line_MHz": 13.4}, "S5": {"Vzz_1e21_V_per_m2": 17.2, "asymmetry": 0.36, "isotope": "33S", "quadrupole_coupling_size_MHz": 28.9, "highest_NQR_line_MHz": 14.8}, "S6": {"Vzz_1e21_V_per_m2": -15.2, "asymmetry": 0.86, "isotope": "33S", "quadrupole_coupling_size_MHz": 25.5, "highest_NQR_line_MHz": 14.3}}}, "ground_state": {"method": "r²SCAN+rVV10", "program": "dft", "energy_above_hull_meV_per_atom": 0, "magnetic_order": "none"}, "notes_on_the_results": {"notes": ["By Löwdin's projections, Sb's p orbital along the axis of Vzz holds 0.79 electrons, and the two across it 0.73 each on average. These counts move charge from anions to cations, so they compare only between sites with like neighbours, and to about 0.03 electron. In our tests an imbalance of under 0.2 electron followed the gradient poorly.", "Where the asymmetry is near 1, Vzz's sign and axis say little."]}, "run_times": {"this_property": ["r²SCAN+rVV10 single point with electric field gradients (20 atoms, 90 k-points): 17 s on 16 vCPUs (AMD EPYC).", "r²SCAN+rVV10 single point (20 atoms, 90 k-points): 20 s on 16 vCPUs (AMD EPYC).", "Together these used 9.9 vCPU-minutes."]}}